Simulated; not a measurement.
{"formula": "Ta5Ge3", "space_group": "I4/mcm", "property": "surface energy and work function", "of": {"face": "(1 0 0)", "termination": "Ta, with Ge at 1.11 Å beneath it as cut"}, "method": {"name": "r²SCAN on a slab", "program": "dft", "known_error": "In our r²SCAN tests, work functions were 0.2 eV too low on average and up to 0.7 (37 faces of 16 crystals), and five elements' mean surface energies within 21% of measurement; compounds' are untested."}, "notes": ["The surface stress is rough: in our test on one face of a metal, it went from 0.8 to 1.9 N/m with the mesh and the thickness.", "The cut isn't flat, but goes round some atoms.", "The cut breaks 30.7 Ta–Ge (2.68 to 2.70 Å) and 30.7 Ta–Ta (3.34 to 3.36 Å) bonds per nm², for the two new faces together.", "The slab is bare and stoichiometric. A learned potential (PET-OMat) chose its cut and starting positions, from which r²SCAN relaxed it. A reconstruction may have been missed, and no other thickness was tried.", "The values leave out spin–orbit coupling."], "structure": {"cell": {"a": 10.106, "c": 5.16}, "sites": [["Ta", "4b", 0, 0.5, 0.25], ["Ta", "16k", 0.0745, 0.2231, 0], ["Ge", "4a", 0, 0, 0.25], ["Ge", "8h", 0.1667, 0.6667, 0]], "relaxed_in": "r²SCAN", "starting_structure": "a calculated one from the Materials Project", "slab": {"atoms": 48, "thickness_A": 15.2, "surface_cell": {"a": 5.16, "b": 10.11, "gamma": 90.0}}}, "values": {"surface_energy_J_per_m2": 2.42, "work_function_eV": 3.56, "tensile_surface_stress_averaged_over_directions_N_per_m": 2.8, "outer_atoms_move_out_from_slab_middle_A": {"Ta": -0.28}}, "ground_state": {"method": "r²SCAN", "program": "dft", "energy_above_hull_meV_per_atom": 21, "magnetic_order": "none"}, "notes_on_the_results": {"notes": ["The remaining notes are on the crystal's structure and ground state.", "The crystal lies 21 meV per atom above another structure of this formula, one from our own calculations in space group I4/mcm too but with its atoms arranged differently.", "Spin–orbit coupling takes the ground state's density of states at the Fermi level from 0.41 to 0.32 per eV per atom."]}, "run_times": {"this_property": ["The learned potential PET-OMat, first guess at the structure, which DFT may not use (16 atoms): 12 s on 4 vCPUs (AMD EPYC).", "The learned potential PET-OMat, screening and relaxations of candidate slabs, 3 runs (at most 112 atoms): from 71 s (1 face) to 3.3 min (12 faces) on 16 vCPUs (AMD EPYC), summing to 6.3 min.", "r²SCAN relaxation in a fixed cell, 4 runs (cell with vacuum): from 47 s (32 atoms, 49 k-points, 5 steps) to 1.9 min (64 atoms, 20 k-points, 7 steps) on 16 vCPUs (AMD EPYC), summing to 4.8 min.", "r²SCAN single point, 3 runs: from 5 s (48 atoms, 64 k-points, cell with vacuum) to 7 s (32 atoms, 480 k-points) on one H100 GPU, summing to 19 s.", "r²SCAN single point, 3 runs: from 71 s (16 atoms, 960 k-points) to 4.7 min (16 atoms, 858 k-points) on 4 vCPUs, summing to 8.7 min.", "r²SCAN single point, 2 runs: 39 s (16 atoms, 1,210 k-points) and 42 s (32 atoms, 121 k-points, cell with vacuum) on 16 vCPUs (AMD EPYC).", "Together these used 3.9 vCPU-hours and 19 s of an H100.", "These runs were for 4 cuts of its faces together."]}}